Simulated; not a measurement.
{"formula": "C26H31N3O6", "space_group": "P1", "property": "refractive index and optical absorption", "method": {"name": "r²SCAN+rVV10 by independent particles, moved to HSE06's gap, without excitons, local fields, phonons or spin–orbit coupling", "program": "dft", "known_error": "In our tests on three crystals of molecules or rare-gas atoms the refractive index was 6 to 9% too high, partly because their relaxed cells are denser than the measured ones."}, "notes": ["Local fields, which are strong in a molecule or a molecular ion, would lower the index most along its bonds, and can halve the birefringence, though they hardly changed a carbonate's.", "The onsets rest on HSE06's gap, which is too narrow in such crystals, and leave out excitons, which lower a real edge and so take back much of that error, or reverse it. In our two tests, that gap lay 0.3 and 0.4 eV above the measured edge of absorption.", "Coordinates of k are in the reciprocal axes of the conventional cell.", "The remaining notes are on the crystal's structure and ground state.", "In a crystal of molecules, the gap in r²SCAN+rVV10 was typically 35 to 45% narrower than by G₀W₀ in our tests."], "caution": "The crystal's structure or ground state is in some doubt; see the notes after the results.", "values": {"refractive_index_at_long_wavelengths": 1.69, "electronic_permittivity": 2.84, "refractive_index_at_589_nm": 1.72, "refractive_index_at_589_nm_by_polarisation": {"at 37° from c": 1.64, "at 48° from b": 1.76, "at 45° from b": 1.77}, "birefringence_at_long_wavelengths": 0.117, "birefringence_at_589_nm": 0.136, "abbe_number": 25, "onset_of_direct_absorption_at_1_per_μm_eV": 3.97, "onset_above_band_gap_eV": 0.06, "onset_of_direct_absorption_at_10_per_μm_eV": 3.97, "direct_absorption_at_589_nm_per_μm": 0, "efficiency_of_an_ideal_solar_cell_0.5_μm_thick_by_direct_absorption_percent": 0.0}, "structure": {"cell": {"a": 8.76, "b": 9.146, "c": 9.341, "alpha": 109.93, "beta": 109.77, "gamma": 106.42}, "sites": [["C", "1a", 0, 0, 0], ["C", "1a", -0.0091, 0.1745, 0.5763], ["C", "1a", 0.0181, 0.1161, 0.6983], ["C", "1a", 0.1011, 0.1815, 0.4985], ["C", "1a", 0.1524, 0.5284, 0.959], ["C", "1a", 0.1601, 0.0717, 0.7453], ["C", "1a", 0.24, 0.1333, 0.5432], ["C", "1a", 0.2714, 0.081, 0.6692], ["C", "1a", 0.3411, 0.8982, 0.0251], ["C", "1a", 0.4082, 0.6753, 0.8468], ["C", "1a", 0.4204, 0.7704, 0.0218], ["C", "1a", 0.401, 0.5356, 0.4332], ["C", "1a", 0.4421, 0.7032, 0.4582], ["C", "1a", 0.5324, 0.5034, 0.5348], ["C", "1a", 0.6133, 0.8645, 0.1704], ["C", "1a", 0.6216, 0.4305, 0.1186], ["C", "1a", 0.6119, 0.8365, 0.5911], ["C", "1a", 0.6922, 0.0195, 0.639], ["C", "1a", 0.7018, 0.6359, 0.6696], ["C", "1a", 0.7368, 0.8054, 0.7021], ["C", "1a", 0.8134, 0.4693, 0.237], ["C", "1a", 0.8184, 0.3684, 0.3364], ["C", "1a", 0.8389, 0.2736, 1.0011], ["C", "1a", 0.8949, 0.0999, 0.7809], ["C", "1a", 0.9305, 0.6628, 0.3615], ["C", "1a", 0.9519, 0.8633, 0.0528], ["H", "1a", 0.0045, 0.771, 0.0113], ["H", "1a", 0.016, 0.9295, 0.1939], ["H", "1a", 0.0691, 0.6892, 0.4421], ["H", "1a", 0.0775, 0.2228, 0.4005], ["H", "1a", 0.1849, 0.0304, 0.8427], ["H", "1a", 0.2169, 0.3836, 0.0802], ["H", "1a", 0.2051, 0.8351, 0.9155], ["H", "1a", 0.2677, 0.605, 0.7429], ["H", "1a", 0.3234, 0.1347, 0.48], ["H", "1a", 0.2698, 0.4278, 0.3333], ["H", "1a", 0.3373, 0.9558, 0.1464], ["H", "1a", 0.3824, 0.0476, 0.7083], ["H", "1a", 0.3468, 0.7314, 0.376], ["H", "1a", 0.429, 1.0029, 0.0165], ["H", "1a", 0.4639, 0.5824, 0.8454], ["H", "1a", 0.4855, 0.77, 0.8206], ["H", "1a", 0.5026, 0.3707, 0.5082], ["H", "1a", 0.5313, 0.2916, 0.0422], ["H", "1a", 0.569, 0.4937, 0.1985], ["H", "1a", 0.616, 0.9332, 0.293], ["H", "1a", 0.622, 0.483, 0.0297], ["H", "1a", 0.6693, 0.7737, 0.1792], ["H", "1a", 0.6984, 0.9594, 0.15], ["H", "1a", 0.7465, 0.2285, 0.2492], ["H", "1a", 0.754, 0.4014, 0.4161], ["H", "1a", 0.8005, 0.6047, 0.7429], ["H", "1a", 0.8059, 0.7895, -0.0033], ["H", "1a", 0.8751, 0.7081, 0.4467], ["H", "1a", 0.884, 0.2136, 0.5426], ["H", "1a", 0.9349, 0.7368, 0.2916], ["H", "1a", 0.9588, 0.4052, 0.4235], ["O", "1a", 0.0399, 0.54, 0.8498], ["O", "1a", 0.1314, 0.1439, 0.1028], ["O", "1a", 0.3289, 0.6404, 0.0628], ["O", "1a", 0.6269, 0.0991, 0.579], ["O", "1a", 0.7003, 0.1456, 0.9484], ["O", "1a", 0.9086, 0.4306, 0.1343], ["N", "1a", 0.1168, 0.3971, 1.0001], ["N", "1a", 0.8914, 0.9618, 0.8335], ["N", "1a", 0.9448, 0.267, 0.9194]], "relaxed_in": "r²SCAN+rVV10", "starting_structure": "a measured one from the Crystallography Open Database"}, "ground_state": {"method": "r²SCAN+rVV10", "program": "dft", "energy_above_hull_meV_per_atom": 176, "magnetic_order": "none"}, "notes_on_the_results": {"notes": ["Every transition is moved up by 0.88 eV, which makes the least direct gap 3.97 eV, as in HSE06. The band gap in HSE06 is 3.92 eV, and without phonons nothing is absorbed between the two.", "The transition across r²SCAN+rVV10's least direct gap, at a point near k = (−0.53, 0.41, 0.37), is weak: its Kane energy 2|p|²/m is 0.28 eV, as a mean over polarisations. The first transition at that point whose mean Kane energy is 1 eV or more lies 1.07 eV higher. But absorption is strong just above that gap, so the transition across the least direct gap doesn't describe the edge.", "Some polarisation reaches 1 per μm at 3.97 eV, and each has done so by 4.51 eV. But they don't all reach it at once until 4.82 eV.", "Up to 11 eV, the mean ε₂, smoothed by 0.1 eV, has peaks of 0.62 at 4.6 eV, 2.8 at 5.1 eV, 3.8 at 6.2 eV and 1.4 at 8.4 eV.", "The remaining notes are on the crystal's structure and ground state.", "The crystal's relaxation moved far from the starting structure.", "Its volume ends 6% smaller than in the measured structure from which it began. The calculation leaves out thermal and zero-point expansion."]}, "run_times": {"this_property": ["HSE06 single point with band energies (66 atoms, 12 k-points, bands at 5 k-points): 59 s on 32 vCPUs (Intel Xeon).", "r²SCAN+rVV10 single point with independent-particle optics (66 atoms, 36 k-points, 243 bands, k·p interpolation between the k-points): 45 s on 16 vCPUs (AMD EPYC).", "r²SCAN+rVV10 single point with independent-particle optics (66 atoms, 36 k-points, 1 k-point for the optics, 90 empty bands): 77 s on 16 vCPUs (Intel Xeon).", "Together these used 64 vCPU-minutes."]}}